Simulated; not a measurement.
{"formula": "Cu2NiSe4", "space_group": "P-1", "property": "band gap", "method": {"name": "HSE06, without phonons or spin–orbit coupling", "program": "dft", "known_error": "In our tests HSE06 left no gap in two magnets that are measured to have one of about 1 eV or more."}, "notes": ["The calculation keeps the crystal's symmetry, so it could miss a gap that needs orbitals or charges to order, or atoms to pair.", "The remaining notes are on the crystal's structure and ground state.", "Without a U, r²SCAN can turn an insulating sulfide or selenide with moments into a metal, as r²SCAN did GaV₄S₈ in our tests, though most such metals had no gap in HSE06 either.", "r²SCAN can give a metal moments that are too large, or that the real one lacks, and can choose the wrong order."], "caution": "Some of these results are doubtful; see the notes after them.", "values": {"band_gap_eV": 0.0, "sizes_of_the_largest_moments_within_atomic_spheres_μB": {"Ni": 1.21}}, "structure": {"cell": {"a": 3.841, "b": 5.999, "c": 6.084, "alpha": 66.37, "beta": 84.37, "gamma": 78.08}, "sites": [["Cu", "2i", 0.3986, 0.4231, 0.332], ["Ni", "1a", 0, 0, 0], ["Se", "2i", 0.0543, 0.7887, 0.4339], ["Se", "2i", 0.4246, 0.254, 0.023]], "relaxed_in": "r²SCAN", "starting_structure": "a calculated one from the Alexandria database"}, "ground_state": {"method": "r²SCAN", "program": "dft", "energy_above_hull_meV_per_atom": 64, "band_gap_eV": 0.0, "magnetic_order": "ferromagnetic", "kind_of_order_is_decided_in_this_method": false}, "notes_on_the_results": {"notes": ["Neither spin has a gap at the Fermi level in HSE06.", "HSE06's run for the gap ends with other moments than the ground state's: the net moment per formula unit goes from 0.59 to 1.28 μB.", "The remaining notes are on the crystal's structure and ground state.", "Started from a learned potential's guess instead, DFT relaxes the crystal into another form, with space group P2/m and 18.74 Å³ per atom, which is 22 meV per atom lower, and which the energy above the hull doesn't count.", "The magnetic order is undecided, since the lowest states are too close to rank with confidence."]}, "run_times": {"this_property": ["HSE06 single point with band energies, 2 runs (7 atoms, 140 k-points, bands at 15 k-points, spin-polarised): 1.9 to 2.0 min each on 16 vCPUs (AMD EPYC).", "PBEsol+U single point, 2 runs (7 atoms, 24 k-points, spin-polarised): 8 s each on 4 vCPUs (AMD EPYC).", "PBEsol+U search for the lowest filling of the orbitals (7 atoms, 24 k-points, spin-polarised, light settings): 85 s on 4 vCPUs (AMD EPYC).", "Together these used 69 vCPU-minutes."]}}